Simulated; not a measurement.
{"formula": "Na4LiAt5", "space_group": "R-3m", "property": "band gap", "method": {"name": "HSE06, without phonons or spin–orbit coupling, but for the values that name the coupling", "program": "dft", "known_error": "We have no test against measurement on compounds of At, and in our tests on ten ionic halides to which it gave 4 to 6 eV, HSE06 was 1.1 to 2.6 eV narrower than the measured band gap."}, "notes": ["The change that spin–orbit coupling makes to the gap is from HSE06 made self-consistent with it.", "The remaining notes are on the crystal's structure and ground state.", "Nearly all the compounds of At from which the hull is built are copies of like elements' compounds, so a missing competing phase is likelier than usual.", "Spin–orbit coupling, left out unless a result names it, is strong in At. In our r²SCAN tests it raised four astatides' formation energies by 0.2 eV per At atom, lowered KAtF₄'s by as much, and narrowed the astatides' gaps by up to 0.9 eV."], "structure": {"cell": {"a": 4.591, "c": 56.613}, "sites": [["Na", "6c", 0, 0, 0.2007], ["Na", "6c", 0, 0, 0.3979], ["Li", "3a", 0, 0, 0], ["At", "3b", 0, 0, 0.5], ["At", "6c", 0, 0, 0.0986], ["At", "6c", 0, 0, 0.3032]], "relaxed_in": "r²SCAN+rVV10", "starting_structure": "a guess, made by putting other elements into another crystal's structure, with its cell estimated from like compounds, by learned potentials and a fit to DFT's volumes"}, "values": {"band_gap_eV": 3.43, "gap_type": "direct", "valence_top_at": "Γ", "conduction_bottom_at": "Γ", "least_direct_gap_eV": 3.43, "band_gap_with_spin_orbit_eV": 2.43, "least_direct_gap_with_spin_orbit_eV": 2.43}, "ground_state": {"method": "r²SCAN+rVV10", "program": "dft", "energy_above_hull_meV_per_atom": 4, "band_gap_eV": 3.22, "band_gap_with_spin_orbit_eV": 2.32, "magnetic_order": "none"}, "run_times": {"this_property": ["HSE06 single point with band energies (10 atoms, 16 k-points, bands at 2 k-points): 49 s on 16 vCPUs (Intel Xeon).", "HSE06 single point (10 atoms, 16 k-points): 14 s on 16 vCPUs (Intel Xeon).", "HSE06+SOC single point (10 atoms, 16 k-points): 2.5 min on 16 vCPUs (Intel Xeon).", "Together these used 57 vCPU-minutes."]}}